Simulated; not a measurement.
{"formula": "Sc8RhPd2", "space_group": "C2/m", "property": "electric field gradients and quadrupole couplings", "method": {"name": "r²SCAN", "program": "our DFT code", "known_error": "In our tests on 74 crystals, 83 quadrupole couplings of various elements lay typically 10% from the measured ones, and within 25% four times in five, though small ones can be far off."}, "notes": ["The gradients are for atoms at rest. Vzz is the tensor's principal value of largest size. A coupling is the size of eQVzz/h, for the isotope's tabulated quadrupole moment Q (Stone, IAEA, INDC(NDS)-0833, 2021). A site's number counts its element's sites in the structure's order.", "The gradient at Pd is what is left of large parts that cancel. In our repeats of gradients over 0.3 × 10²¹ V/m² that passed our other checks, our DFT code's and VASP's sizes differed by over a quarter at 3 of 36 sites of Pd and 12 of 55 of Pt."], "caution": "Some of these results are doubtful; see the notes after them.", "structure": {"cell": {"a": 15.891, "b": 4.777, "c": 6.373, "beta": 109.33}, "sites": [["Sc", "4i", 0.0964, 0, 0.4419], ["Sc", "4i", 0.1657, 0, 0.9642], ["Sc", "4i", 0.3042, 0, 0.7035], ["Sc", "4i", 0.4707, 0, 0.2096], ["Rh", "2a", 0, 0, 0], ["Pd", "4i", 0.3182, 0, 0.3049]], "relaxed_in": "r²SCAN", "starting_structure": "a calculated one from the Alexandria database"}, "values": {"sites": {"Sc1": {"Vzz_1e21_V_per_m2": 3.17, "asymmetry": 0.79, "Vzz_axis": "at 83° to its shortest bond (to Rh)", "isotope": "45Sc", "quadrupole_coupling_size_MHz": 16.9, "highest_NQR_line_MHz": 3.37}, "Sc2": {"Vzz_1e21_V_per_m2": -2.06, "asymmetry": 0.24, "Vzz_axis": "at 38° to its shortest bond (to Pd)", "isotope": "45Sc", "quadrupole_coupling_size_MHz": 10.9, "highest_NQR_line_MHz": 2.33}, "Sc3": {"Vzz_1e21_V_per_m2": -1.31, "asymmetry": 0.01, "Vzz_axis": "at 16° to its shortest bond (to Pd)", "isotope": "45Sc", "quadrupole_coupling_size_MHz": 6.95, "highest_NQR_line_MHz": 1.49}, "Sc4": {"Vzz_1e21_V_per_m2": 2.17, "asymmetry": 0.75, "Vzz_axis": "at 73° to its shortest bond (to Pd)", "isotope": "45Sc", "quadrupole_coupling_size_MHz": 11.5, "highest_NQR_line_MHz": 2.32}, "Rh": {"Vzz_1e21_V_per_m2": -6.74, "asymmetry": 0.53}, "Pd": {"Vzz_1e21_V_per_m2": -8.08, "asymmetry": 0.35, "isotope": "105Pd", "quadrupole_coupling_size_MHz": 129, "highest_NQR_line_MHz": 37.8}}}, "ground_state": {"method": "r²SCAN", "program": "our DFT code", "energy_above_hull_meV_per_atom": 19, "magnetic_order": "none"}, "notes_on_the_results": {"notes": ["At Rh and Pd, a coarser mesh of k-points may change the gradient by up to a quarter, or by 0.04 × 10²¹ V/m² where it is small."]}, "run_times": {"this_property": ["Our DFT code, r²SCAN single point with electric field gradients, 2 runs (11 atoms): 15 s (432 k-points) and 31 s (960 k-points) on 16 vCPUs (AMD EPYC)."]}}